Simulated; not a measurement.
{"formula": "Ca3Ir3Ge8", "space_group": "C2/m", "property": "Mössbauer parameters", "of": {"nucleus": "193Ir"}, "method": {"name": "r²SCAN", "program": "dft", "known_error": "These runs use's own PAW data, which differ from the ground state's."}, "notes": ["Spin–orbit coupling is left out, which can move the gradients at and beside Ir. In our tests it moved some heavy elements' by next to nothing, and Bi's in Bi₂Se₃ by over half.", "The line was fitted to shifts from −2.26 to +0.26 mm/s, so one outside that range may be further off."], "values": {"sites": {"Ir1": {"isomer_shift_mm_per_s": -0.53, "quadrupole_splitting_mm_per_s": -0.71, "Vzz_1e21_V_per_m2": -4.57, "asymmetry": 0.12, "Vzz_axis": "at 75° to its shortest bond (to Ge)"}, "Ir2": {"isomer_shift_mm_per_s": 0.28, "quadrupole_splitting_mm_per_s": 1.55, "Vzz_1e21_V_per_m2": 9.66, "asymmetry": 0.5, "Vzz_axis": "towards a neighbouring Ge"}}, "mean_isomer_shift_mm_per_s": 0.01}, "structure": {"cell": {"a": 15.557, "b": 4.506, "c": 8.786, "beta": 123.47}, "sites": [["Ca", "2a", 0, 0, 0], ["Ca", "4i", 0.2875, 0, 0.292], ["Ir", "2c", 0, 0, 0.5], ["Ir", "4i", 0.3511, 0, 0.0039], ["Ge", "4i", 0.1394, 0, 0.4298], ["Ge", "4i", 0.1576, 0, 0.8749], ["Ge", "4i", 0.3459, 0, 0.7209], ["Ge", "4i", 0.4957, 0, 0.3259]], "relaxed_in": "r²SCAN", "starting_structure": "a calculated one from the Alexandria database"}, "ground_state": {"method": "r²SCAN", "program": "dft", "energy_above_hull_meV_per_atom": 115, "magnetic_order": "none"}, "notes_on_the_results": {"notes": ["The parameters are for atoms at rest. Velocities are for the γ ray of 73 keV. The splitting has the sign of eQVzz, for the ground level's tabulated quadrupole moment Q of +751 mb (Stone, IAEA, INDC(NDS)-0833, 2021). A site's number counts its element's sites in the structure's order.", "By Löwdin's projections in the DFT code, Ir1's d orbitals hold 8.05 electrons, and dxy + dx²−y² − (dxz + dyz)/2 − dz² is −0.10, with z along the axis of Vzz; Ir2's d orbitals hold 8.15 electrons, and dxy + dx²−y² − (dxz + dyz)/2 − dz² is −0.03, with z along the axis of Vzz. These counts move charge from anions to cations, so they compare only between sites with like neighbours, and to about 0.03 electron. A positive imbalance makes Vzz more positive, but uneven p orbitals, which aren't counted, often outweigh it.", "The isomer shift is against Ir metal, from the density at the nucleus by a straight line that is fitted to the measured shifts of 7 sites. So few sites make the known error itself unsure, and five of them are complex ions, which we calculated in salts of our own choice."]}, "run_times": {"this_property": ["r²SCAN single point with electric field gradients (14 atoms, 768 k-points): 66 s on 16 vCPUs (Intel Xeon).", "r²SCAN single point with electric field gradients on a coarser k-mesh as a check (14 atoms, 400 k-points): 2.1 min on 4 vCPUs (Intel Xeon).", "r²SCAN single point (14 atoms, 400 k-points): 34 s on 16 vCPUs (Intel Xeon).", "Together these used 35 vCPU-minutes."]}}